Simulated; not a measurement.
{"formula": "Rb2Pt3S4", "space_group": "Fmmm", "property": "point defect", "of": {"defect": "S vacancy"}, "method": {"name": "DD-RSH-CAM supercell at one k-point, with the atoms held where r²SCAN+rVV10 left them after a search in PBEsol, and corrected for its size", "program": "VASP 6.6.1, with our DFT code for the band gap and the permittivities, and pydefect 0.10.1 for the correction", "known_error": "Seven anion vacancies' levels were 0.2 eV from measured ones on average."}, "notes": ["Charges from +2 to −2 were calculated, in a supercell of 54 atoms whose images lie 10.9 Å apart. There, at one mean-value k-point, away from Γ, VASP relaxed nine defect structures with PBEsol, and then, with r²SCAN+rVV10, the best at each charge that the defect held. A relaxation stops, often at its first step in the second functional, once it is predicted to gain under 4 meV more in the first or 8 meV in the second, and that gain is counted. One that runs out of steps may have up to 50 meV left. The size correction (after Kumagai and Oba) uses a static permittivity of 6.9 to 10.1 by axis.", "The remaining notes are on the crystal's structure and ground state.", "The gap in r²SCAN+rVV10 is typically 20 to 30% too narrow, by our tests."], "caution": "Some of these results are doubtful; see the notes after them.", "structure": {"cell": {"a": 6.344, "b": 10.894, "c": 12.715}, "sites": [["Rb", "8i", 0, 0, 0.3479], ["Pt", "4a", 0, 0, 0], ["Pt", "8e", 0.25, 0.25, 0], ["S", "16m", 0, 0.1671, 0.1172]], "relaxed_in": "r²SCAN+rVV10", "starting_structure": "a measured one from the Crystallography Open Database"}, "values": {"host_band_gap_eV": 3.03, "stable_charges": [1, 0, -1], "transition_levels": [{"charges": "+1/0", "above_valence_band_eV": 0.42, "below_conduction_band_eV": 2.61}, {"charges": "0/-1", "above_valence_band_eV": 2.63, "below_conduction_band_eV": 0.4}]}, "ground_state": {"method": "r²SCAN+rVV10", "program": "our DFT code", "energy_above_hull_meV_per_atom": 16, "magnetic_order": "none"}, "notes_on_the_results": {"notes": ["VASP then ran DD-RSH-CAM on four of the defect's structures and on the perfect cell, with the atoms held. Those are the states that were stable in r²SCAN or might become so, and the hybrid hasn't tested any other charge. The valence-band top is the perfect cell's highest level, moved by r²SCAN's step from its k-point to the true top, and the gap of 3.0 eV is DD-RSH-CAM's by our DFT code. These values leave out spin–orbit coupling, which narrows the ground state's gap by 0.02 eV. DD-RSH-CAM's share of exact exchange falls from 100% at short range to 17% at long range, which is the inverse of the crystal's electronic permittivity, and is half way between at 0.4 Å. Where a band edge is made of d levels whose shell isn't full, DD-RSH-CAM's gap can be far too wide: by 1 to 3 eV in the monoxides from MnO to NiO (Liu et al., 2020, J. Phys.: Condens. Matter 32, 015502). In our tests it is 0.7 eV too wide in TiO₂, whose shell is empty, and in LiCoO₂, whose cobalt has no moment, it is 6.5 eV where HSE06 gives 4.2.", "As the Fermi level rises through the gap, the defect's charge goes from +1 to 0, then −1. (+1/0) lies 0.42 eV above the valence-band top and 2.61 eV below the conduction-band bottom. (0/−1) lies 2.63 eV above the valence-band top and 0.40 eV below the conduction-band bottom.", "Counting from the valence-band top, the study from r²SCAN+rVV10's energies, in HSE06's gap of 2.4 eV, has (+1/0) at 0.31 eV; (0/−1) at 2.08 eV. That puts (+1/0) 2.06 eV and (0/−1) 0.29 eV below HSE06's conduction-band bottom.", "At a charge of +1, with one unpaired electron and 71% of the atoms' spin on three Pt and three S, its 3 nearest Pt (at first 2.36 Å away) move about 0.05 Å outwards. At a charge of 0, its 3 nearest Pt (at first 2.36 Å away) move about 0.05 Å outwards. At a charge of −1, with one unpaired electron and 68% of the atoms' spin on two Pt, its 3 nearest Pt (at first 2.36 Å away) move by under 0.05 Å on average.", "Another form of this crystal is 1 meV per atom lower, so this one may be unstable to a distortion that this supercell can't hold."]}, "run_times": {"this_property": ["Our DFT code, r²SCAN DFPT permittivity and Born charges with their ground state (9 atoms, 105 k-points, further k-points of its own for the field's response): 19 s on 16 vCPUs (AMD EPYC).", "Our DFT code, RPA@r²SCAN dielectric matrix at one q-point with its ground state (9 atoms, 3 k-points, 916 empty bands, 150 eV screening cutoff): 20 s on 16 vCPUs (Intel Xeon).", "Our DFT code, DD-RSH-CAM single point (9 atoms, 45 k-points): 37 s on 16 vCPUs (Intel Xeon).", "Our DFT code, DD-RSH-CAM's screened stand-in single point with band energies (9 atoms, 45 k-points, bands at 6 k-points): 48 s on 16 vCPUs (AMD EPYC).", "Our DFT code, r²SCAN single point, 2 runs (9 atoms): 6 s (45 k-points) and 10 s (180 k-points) on 4 vCPUs (AMD EPYC).", "Our DFT code, r²SCAN single point with band energies, 3 runs (9 atoms, 45 k-points): from 6 s (bands at 15 k-points) to 13 s (bands at 60 k-points) on 4 vCPUs (AMD EPYC), summing to 27 s.", "Our DFT code, HSE06 single point with band energies (9 atoms, 45 k-points, bands at 6 k-points): 73 s on 16 vCPUs (Intel Xeon).", "Our DFT code, r²SCAN single point with band energies (9 atoms, 5×5×5 k-mesh, bands at 4 k-points): 12 s on 4 vCPUs (Intel Xeon).", "Our DFT code, r²SCAN DFPT Γ-point phonons, permittivity and Born charges with their ground state (9 atoms, 105 k-points, further k-points of its own for the field's response): 27 s on 16 vCPUs (AMD EPYC).", "pydefect, finite-size charge corrections, 14 runs: 2 to 3 s each on 4 vCPUs, summing to 32 s.", "Its runs, timed or not, include those on the perfect crystal, and the semilocal search for the defect's structures."]}}